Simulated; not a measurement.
{"formula": "C24H28N2O6", "space_group": "P-1", "property": "refractive index and optical absorption", "method": {"name": "r²SCAN+rVV10 by independent particles, moved to HSE06's gap, without excitons, local fields, phonons or spin–orbit coupling", "program": "dft", "known_error": "In our tests on three crystals of molecules or rare-gas atoms the refractive index was 6 to 9% too high, partly because their relaxed cells are denser than the measured ones."}, "notes": ["Local fields, which are strong in a molecule or a molecular ion, would lower the index most along its bonds, and can halve the birefringence, though they hardly changed a carbonate's.", "The onsets rest on HSE06's gap, which is too narrow in such crystals, and leave out excitons, which lower a real edge and so take back much of that error, or reverse it. In our two tests, that gap lay 0.3 and 0.4 eV above the measured edge of absorption.", "Coordinates of k are in the reciprocal axes of the conventional cell.", "The remaining notes are on the crystal's structure and ground state.", "In a crystal of molecules, the gap in r²SCAN+rVV10 was typically 35 to 45% narrower than by G₀W₀ in our tests."], "structure": {"cell": {"a": 6.955, "b": 8.921, "c": 9.351, "alpha": 100.52, "beta": 101.96, "gamma": 107.99}, "sites": [["C", "2i", 0.0477, 0.4841, 0.1482], ["C", "2i", 0.125, 0.6345, 0.9638], ["C", "2i", 0.1727, 0.618, 0.1107], ["C", "2i", 0.1877, 0.8839, 0.5942], ["C", "2i", 0.2303, 0.1338, 0.7786], ["C", "2i", 0.2405, 0.0643, 0.635], ["C", "2i", 0.2747, 0.2995, 0.8312], ["C", "2i", 0.2951, 0.1681, 0.5409], ["C", "2i", 0.33, 0.3999, 0.7374], ["C", "2i", 0.3398, 0.3356, 0.5936], ["C", "2i", 0.3458, 0.0918, 0.1563], ["C", "2i", 0.3653, 0.2026, 0.305], ["H", "2i", -0.0017, 0.3743, 0.3069], ["H", "2i", 0.1465, 0.6862, 0.4246], ["H", "2i", 0.1844, 0.0507, 0.8468], ["H", "2i", 0.1816, 0.0135, 0.1], ["H", "2i", 0.2223, 0.739, 0.9351], ["H", "2i", 0.2171, 0.8754, 0.3823], ["H", "2i", 0.2641, 0.3505, 0.9425], ["H", "2i", 0.2662, 0.2759, 0.2897], ["H", "2i", 0.3093, 0.7086, 0.1968], ["H", "2i", 0.363, 0.5299, 0.7761], ["H", "2i", 0.3767, 0.4147, 0.5206], ["H", "2i", 0.4038, 0.1657, 0.0826], ["H", "2i", 0.4394, 0.0149, 0.1724], ["H", "2i", 0.5288, 0.2839, 0.3612], ["O", "2i", 0.0967, 0.4761, 0.2951], ["O", "2i", 0.1445, 0.8067, 0.6892], ["O", "2i", 0.2975, 0.0994, 0.4001], ["N", "2i", 0.1914, 0.8099, 0.4582]], "relaxed_in": "r²SCAN+rVV10", "starting_structure": "a measured one from the Crystallography Open Database"}, "values": {"refractive_index_at_long_wavelengths": 1.75, "electronic_permittivity": 3.05, "refractive_index_at_589_nm": 1.79, "refractive_index_at_589_nm_by_polarisation": {"at 15° from a": 1.56, "at 31° from b": 1.87, "at 14° from c": 1.92}, "birefringence_at_long_wavelengths": 0.317, "birefringence_at_589_nm": 0.354, "abbe_number": 21, "onset_of_direct_absorption_at_1_per_μm_eV": 3.61, "onset_above_band_gap_eV": 0.05, "onset_of_direct_absorption_at_10_per_μm_eV": 4.52, "direct_absorption_at_589_nm_per_μm": 0, "efficiency_of_an_ideal_solar_cell_0.5_μm_thick_by_direct_absorption_percent": 0.5}, "ground_state": {"method": "r²SCAN+rVV10", "program": "dft", "energy_above_hull_meV_per_atom": 159, "magnetic_order": "none"}, "notes_on_the_results": {"notes": ["Every transition is moved up by 0.83 eV, which makes the least direct gap 3.61 eV, as in HSE06. The band gap in HSE06 is 3.56 eV, and without phonons nothing is absorbed between the two.", "The transition across r²SCAN+rVV10's least direct gap, at the zone-boundary point k = (0, 0, 0.5), is weak: its Kane energy 2|p|²/m is 0.10 eV, as a mean over polarisations. The first transition at that point whose mean Kane energy is 1 eV or more lies 1.67 eV higher.", "Some polarisation reaches 1 per μm at 3.61 eV, and at 3.82 eV all of them do, a spread of 0.20 eV. The first polarisation lies at 48° from b and the last at 20° from c, 77° apart. In between, the strongest absorption falls back to 0.45 per μm, at 3.73 eV.", "Up to 11 eV, the mean ε₂, smoothed by 0.1 eV, has 5 peaks, of which the lowest in energy and the most prominent are 4.0 at 4.7 eV, 4.8 at 5.6 eV, 2.1 at 6.6 eV and 1.6 at 8.1 eV.", "The remaining notes are on the crystal's structure and ground state.", "Its volume ends 9% smaller than in the measured structure from which it began. The calculation leaves out thermal and zero-point expansion."]}, "run_times": {"this_property": ["HSE06 single point with band energies (60 atoms, 24 k-points, bands at 4 k-points): 42 s on 32 vCPUs (Intel Xeon).", "r²SCAN+rVV10 single point with independent-particle optics (60 atoms, 36 k-points, 219 bands, k·p interpolation between the k-points): 49 s on 16 vCPUs (AMD EPYC).", "r²SCAN+rVV10 single point with independent-particle optics (60 atoms, 36 k-points, 1 k-point for the optics, 81 empty bands): 23 s on 16 vCPUs (AMD EPYC).", "Together these used 42 vCPU-minutes."]}}